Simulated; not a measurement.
{"molecule": "CuClBr", "what": "How bromochlorocopper ionises, takes up an electron and breaks into ions, in the gas", "formula": "BrClCu", "about": "Each species is calculated as one molecule in vacuum, in its lowest form found. Molecules are chosen to fill series, and some have never been made.", "series": ["The ions of MClBr, in the gas", "The ions of CuClX, in the gas", "The ions of CuCl₂₋ₙBrₙ, in the gas", "Ions by the loss of Cl from MClBr, in the gas", "Ions by the loss of Cl from CuClX, in the gas", "Ions by the loss of Br from MClBr, in the gas", "Ions by the loss of X from CuClX, in the gas"], "method": {"program": "PySCF 2.15.1, with density fitting. Our own code converges most of its orbitals, by direct minimisation, moves the atoms, and does some of its sums in a faster order.", "structures": "Relaxed in ωB97X-D3(BJ) and def2-TZVP (def2-SVP on C and H past 12 atoms), with core potentials beyond Kr, and with diffuse s and p functions for an anion. Differences of its forces gave the harmonic vibrations. Hirshfeld's charges and spins rest on spherical, spin-restricted Hartree–Fock atoms in their ground configurations, with fractional fillings.", "search": "A neutral's shapes, conformers and spins were searched with the learned potential OrbMol-v2, and then with DFT. Each ion was relaxed in its likely spins, first in def2-SVP, from the neutral's structure, from forms that the potential proposed and, with up to 8 atoms, from stretched and bent ones. It's the lowest form that any start reached, even if its bonds changed. Other isomers weren't searched for, and may lie lower.", "energies": "Differences of single points on those structures, with all electrons and scalar relativity (X2C), in x2c-TZVPPall with diffuse s, p and d functions (on H, x2c-TZVPall with a diffuse s). Each electronic state is the lowest found in ωB97X-D3(BJ), and the other methods start from it. Open shells are unrestricted, and so is a singlet where that was found to lower it. The main method is ωB97M-V, whose VV10 term is added after convergence, and B2GP-PLYP is a double hybrid. Each species has the spin that is lowest in ωB97M-V, unless all three other functionals put another lower. PBE0, and r²SCAN more so, tend to spread a hole or an extra electron too widely, which makes such ions too stable. An anion counts only if it holds its electron, in ωB97M-V and at its own structure, since the energy of one that doesn't depends on the basis.", "CCSD(T)": "On BHandHLYP's determinant of the same state, in x2c-QZVPPall with diffuse s to f functions (on H, x2c-TZVPPall with diffuse s and p). The empty orbitals are cut to the natural ones with fillings over about 10⁻⁴, and MP2 adds the rest. The valence is correlated, with the outer core of groups 1 to 12 and the filled d shell of groups 13 and 14. It isn't extrapolated to a complete basis.", "shared_terms": "Every method's value includes the same spin–orbit shift, from two-component X2C with Boettger's screening, in a split-valence basis, with 30% exact and 70% non-collinear Slater exchange, whose spin part is scaled where a transition metal's spin would otherwise change. In tests that scaling itself lowered a state by up to 0.14 eV (2% of an ionisation energy), and which states had it isn't recorded. The shift can also miss much of a degenerate level's lowering, which matters most in small radicals of heavy metals. Adiabatic values and thresholds are for 0 K, with the same unscaled zero-point energies. Vertical ones have none. An affinity is positive where the anion lies below the neutral.", "neutrals_whose_search_was_refined_in_PBE0-D3(BJ)_in_dft": ["CuBr", "CuCl"]}, "checks_against_measurements": ["On 24 measured vertical ionisation energies of transition metals' compounds (d⁰ and d¹⁰ halides and oxides, metallocenes and two carbonyls), ωB97M-V is off by a mean of 0.22 eV (2.3%), which passes the limit of 5% that was set beforehand, as do its trends. Its mean signed error is -0.7%, and its largest is 0.64 eV. Its differences between related molecules are 32% off, and 27 of the 30 that are clearly not zero have the right sign. The other methods' mean errors are PBE0-D3(BJ) 3.5% on 24, r²SCAN-D4 4.2% on 24, B2GP-PLYP-D3(BJ) 4.2% on 24, CCSD(T) 1.6% on 16.", "On 23 measured adiabatic ionisation energies of transition metals' compounds (small oxides, carbonyls, Cp compounds and three monofluorides), ωB97M-V is off by a mean of 0.22 eV (2.9%), which passes the limit of 5% that was set beforehand, as do its trends. It had no case like this one, so this counts as unchecked.", "On 36 measured adiabatic electron affinities of transition metals' compounds (mostly oxides and carbonyls, with only two halides), ωB97M-V is off by a mean of 0.20 eV (9.8%), which passes the limit of 12% that was set beforehand, as do its trends. Its mean signed error is -5.6%, and its largest is 0.82 eV. Its differences between related molecules are 32% off, and 71 of the 72 that are clearly not zero have the right sign. The other methods' mean errors are PBE0-D3(BJ) 9.5% on 36, r²SCAN-D4 10.7% on 36, B2GP-PLYP-D3(BJ) 18.5% on 36, CCSD(T) 4.9% on 30.", "On 14 measured vertical detachment energies (two thirds of them of metal halides' closed-shell anions), ωB97M-V is off by a mean of 0.13 eV (2.7%), but that is too few to judge. It gave no value for 1 more. Its mean signed error is -2.0%, and its largest is 0.22 eV. Its differences between related molecules are 17% off, and 5 of the 5 that are clearly not zero have the right sign. The other methods' mean errors are PBE0-D3(BJ) 11.1% on 14, r²SCAN-D4 15.0% on 14, B2GP-PLYP-D3(BJ) 5.4% on 14, CCSD(T) 1.2% on 14.", "On 16 measured thresholds of dissociative ionisation (of halomethanes, three hydrides and three carbonyls), ωB97M-V is off by a mean of 0.25 eV (2.1%), which passes the limit of 3% that was set beforehand, as do its trends. It had no case like this one, so this counts as unchecked.", "Vertical affinities and the other thresholds have no check of their own."], "check_of_the_search": "120 of these molecules, of up to 25 atoms, were drawn at random and calculated again from other starts, with twice the search. Of 63 main-group ones, 59 kept their ionisation energies and adiabatic affinity within 0.05 eV (about 0.5% of an ionisation energy), and in 1 a value changed by over 0.2 eV or only one search found the ion. Of 57 with a transition metal, 54 kept their ionisation energies and adiabatic affinity within 0.05 eV (about 0.5% of an ionisation energy), and in none a value changed by over 0.2 eV or only one search found the ion.", "check_in_a_second_code": "Psi4 1.11 repeated ωB97M-V's single points for 56 small molecules drawn at random, from its own first guess and with no search for the electronic state. Of 99 adiabatic ionisation energies and affinities, 88 agree within 0.02 eV (about 0.2% of an ionisation energy, or 1% of an affinity), and 9 differ by over 0.1 eV. In 8 of those Psi4's total energies are the higher, as they would be if it stopped in a higher state. The median difference is 0.3 meV. ", "doubts": ["Some of these results are doubtful; see the notes after them."], "ionisation": {"vertical_ionisation_energy": {"eV": {"ωB97M-V": 10.58, "PBE0-D3(BJ)": 10.55, "r²SCAN-D4": 10.23, "B2GP-PLYP-D3(BJ)": 9.82, "CCSD(T)": 10.59}, "agreement": "They agree on its sign, and span 0.77 eV (7% of ωB97M-V's).", "of_which_eV": {"spin–orbit": 0.0}}, "adiabatic_ionisation_energy": {"the_ion_is": "rearranged", "eV": {"ωB97M-V": 10.0, "PBE0-D3(BJ)": 10.28, "r²SCAN-D4": 10.9, "B2GP-PLYP-D3(BJ)": 9.41, "CCSD(T)": 10.02}, "agreement": "They agree on its sign, and span 1.49 eV (15% of ωB97M-V's).", "of_which_eV": {"zero-point": 0.0, "spin–orbit": 0.08}}, "the_ion's_relaxation_from_the_neutral's_structure_in_ωB97M-V_eV": -0.65, "the_orbital_that_is_emptied_in_ωB97M-V": {"percent_on": {"Br 4p": 49, "Cl 3p": 31, "Cu 3d": 19}, "rms_radius_Å": 2.1, "without_that_electron_it_is_a": "triplet"}, "notes": ["CuClBr⁺ has 1 new Cl–Br contact at a bonding distance (2.16 Å).", "A spectrum is unlikely to show the adiabatic value, since that form is so unlike the neutral, and a barrier may lie between them.", "In the search's def2-SVP, the lowest form with the neutral's bonds is a triplet 0.6 eV higher, which may not be a minimum."]}, "attachment": {"vertical_electron_affinity": {"eV": {"ωB97M-V": 4.15, "PBE0-D3(BJ)": 3.91, "r²SCAN-D4": 3.72, "B2GP-PLYP-D3(BJ)": 4.91, "CCSD(T)": 4.36}, "agreement": "They agree on its sign, and span 1.19 eV (29% of ωB97M-V's).", "of_which_eV": {"spin–orbit": -0.1}}, "adiabatic_electron_affinity": {"eV": {"ωB97M-V": 4.2, "PBE0-D3(BJ)": 3.94, "r²SCAN-D4": 3.72, "B2GP-PLYP-D3(BJ)": 4.94, "CCSD(T)": 4.39}, "agreement": "They agree on its sign, and span 1.22 eV (29% of ωB97M-V's).", "of_which_eV": {"zero-point": 0.0, "spin–orbit": -0.1}}, "anion's_vertical_detachment_energy": {"eV": {"ωB97M-V": 4.34, "PBE0-D3(BJ)": 4.07, "r²SCAN-D4": 3.85, "B2GP-PLYP-D3(BJ)": 5.08, "CCSD(T)": 4.55}, "agreement": "They agree on its sign, and span 1.23 eV (28% of ωB97M-V's).", "of_which_eV": {"spin–orbit": -0.1}}, "the_ion's_relaxation_from_the_neutral's_structure_in_ωB97M-V_eV": -0.05, "the_extra_electron's_orbital_in_the_relaxed_anion_in_ωB97M-V": {"percent_on": {"Cu 3d": 60, "Br 4p": 24, "Cl 3p": 16}, "rms_radius_Å": 1.7, "without_that_electron_it_is_a": "doublet"}}, "breaking": {"a_threshold_is": "The least energy that an electron has to bring, for two parts at rest in their lowest forms. An ion can appear later than that, since no barrier or rate of breaking is calculated, and attachment happens only at the molecule's resonances, which aren't calculated either. A negative threshold means that the step gives out energy. To break a bond into neutrals or an ion pair, an electron usually has to excite the molecule first, which can take several eV more than the energy given. Only the breaks that are listed were calculated, and another, such as one within a ligand or the loss of H2 or HX, may need less.", "breaks": [{"parts": [{"species": "CuBr", "name": "copper monobromide", "spins": {"CuBr": "singlet", "CuBr⁺": "doublet", "CuBr⁻": "doublet"}, "in_ωB97M-V_eV": {"adiabatic ionisation energy": 9.48, "adiabatic electron affinity": 1.31}}, {"species": "Cl", "name": "chlorine atom", "spins": {"Cl": "doublet", "Cl⁺": "triplet", "Cl⁻": "singlet"}, "in_ωB97M-V_eV": {"adiabatic ionisation energy": 12.99, "adiabatic electron affinity": 3.59}}], "thresholds": [{"bond dissociation energy at 0 K": "CuClBr → CuBr + Cl", "eV": {"ωB97M-V": 2.52, "PBE0-D3(BJ)": 2.75, "r²SCAN-D4": 3.22, "B2GP-PLYP-D3(BJ)": 1.79, "CCSD(T)": 2.46}, "agreement": "They agree on its sign, and span 1.43 eV (57% of ωB97M-V's).", "of_which_eV": {"zero-point": -0.03, "spin–orbit": 0.05}}, {"dissociative ionisation": "e⁻ + CuClBr → CuBr⁺ + Cl + 2 e⁻", "eV": {"ωB97M-V": 12.0, "PBE0-D3(BJ)": 12.22, "r²SCAN-D4": 12.61, "B2GP-PLYP-D3(BJ)": 11.34, "CCSD(T)": 12.03}, "agreement": "They agree on its sign, and span 1.27 eV (11% of ωB97M-V's).", "of_which_eV": {"zero-point": -0.04, "spin–orbit": -0.1}, "dissociation_energy_of_CuClBr⁺_into_these_in_ωB97M-V_eV": 1.99}, {"dissociative ionisation": "e⁻ + CuClBr → CuBr + Cl⁺ + 2 e⁻", "eV": {"ωB97M-V": 15.51, "PBE0-D3(BJ)": 15.73, "r²SCAN-D4": 16.25, "B2GP-PLYP-D3(BJ)": 14.67, "CCSD(T)": 15.37}, "agreement": "They agree on its sign, and span 1.58 eV (10% of ωB97M-V's).", "of_which_eV": {"zero-point": -0.03, "spin–orbit": 0.08}, "dissociation_energy_of_CuClBr⁺_into_these_in_ωB97M-V_eV": 5.5}, {"dissociative attachment": "e⁻ + CuClBr → CuBr⁻ + Cl", "eV": {"ωB97M-V": 1.21, "PBE0-D3(BJ)": 1.34, "r²SCAN-D4": 1.64, "B2GP-PLYP-D3(BJ)": 0.44, "CCSD(T)": 1.09}, "agreement": "They agree on its sign, and span 1.20 eV (99% of ωB97M-V's).", "of_which_eV": {"zero-point": -0.04, "spin–orbit": 0.06}, "dissociation_energy_of_CuClBr⁻_into_these_in_ωB97M-V_eV": 5.41}, {"dissociative attachment": "e⁻ + CuClBr → CuBr + Cl⁻", "eV": {"ωB97M-V": -1.06, "PBE0-D3(BJ)": -0.77, "r²SCAN-D4": -0.35, "B2GP-PLYP-D3(BJ)": -1.72, "CCSD(T)": -1.06}, "agreement": "They agree on its sign, and span 1.37 eV (129% of ωB97M-V's).", "of_which_eV": {"zero-point": -0.03, "spin–orbit": 0.09}, "dissociation_energy_of_CuClBr⁻_into_these_in_ωB97M-V_eV": 3.13}, {"ion pair": "e⁻ + CuClBr → CuBr⁺ + Cl⁻ + e⁻", "eV": {"ωB97M-V": 8.41, "PBE0-D3(BJ)": 8.7, "r²SCAN-D4": 9.04, "B2GP-PLYP-D3(BJ)": 7.83, "CCSD(T)": 8.5}, "agreement": "They agree on its sign, and span 1.21 eV (14% of ωB97M-V's).", "of_which_eV": {"zero-point": -0.04, "spin–orbit": -0.06}}]}, {"parts": [{"species": "CuCl", "name": "copper monochloride", "spins": {"CuCl": "singlet", "CuCl⁺": "doublet", "CuCl⁻": "doublet"}, "in_ωB97M-V_eV": {"adiabatic ionisation energy": 10.04, "adiabatic electron affinity": 1.28}}, {"species": "Br", "name": "bromine atom", "spins": {"Br": "doublet", "Br⁺": "triplet", "Br⁻": "singlet"}, "in_ωB97M-V_eV": {"adiabatic ionisation energy": 11.71, "adiabatic electron affinity": 3.23}}], "thresholds": [{"bond dissociation energy at 0 K": "CuClBr → CuCl + Br", "eV": {"ωB97M-V": 1.99, "PBE0-D3(BJ)": 2.33, "r²SCAN-D4": 2.79, "B2GP-PLYP-D3(BJ)": 1.35, "CCSD(T)": 2.0}, "agreement": "They agree on its sign, and span 1.44 eV (72% of ωB97M-V's).", "of_which_eV": {"zero-point": -0.03, "spin–orbit": -0.06}}, {"dissociative ionisation": "e⁻ + CuClBr → CuCl⁺ + Br + 2 e⁻", "eV": {"ωB97M-V": 12.03, "PBE0-D3(BJ)": 12.28, "r²SCAN-D4": 12.62, "B2GP-PLYP-D3(BJ)": 11.48, "CCSD(T)": 12.14}, "agreement": "They agree on its sign, and span 1.14 eV (9% of ωB97M-V's).", "of_which_eV": {"zero-point": -0.03, "spin–orbit": -0.11}, "dissociation_energy_of_CuClBr⁺_into_these_in_ωB97M-V_eV": 2.03}, {"dissociative ionisation": "e⁻ + CuClBr → CuCl + Br⁺ + 2 e⁻", "eV": {"ωB97M-V": 13.7, "PBE0-D3(BJ)": 14.08, "r²SCAN-D4": 14.6, "B2GP-PLYP-D3(BJ)": 13.03, "CCSD(T)": 13.68}, "agreement": "They agree on its sign, and span 1.57 eV (11% of ωB97M-V's).", "of_which_eV": {"zero-point": -0.03, "spin–orbit": -0.11}, "dissociation_energy_of_CuClBr⁺_into_these_in_ωB97M-V_eV": 3.7}, {"dissociative attachment": "e⁻ + CuClBr → CuCl⁻ + Br", "eV": {"ωB97M-V": 0.71, "PBE0-D3(BJ)": 0.94, "r²SCAN-D4": 1.22, "B2GP-PLYP-D3(BJ)": 0.03, "CCSD(T)": 0.67}, "agreement": "They leave its sign open, as one is within 0.05 eV of zero, and span 1.19 eV (168% of ωB97M-V's).", "of_which_eV": {"zero-point": -0.03, "spin–orbit": -0.06}, "dissociation_energy_of_CuClBr⁻_into_these_in_ωB97M-V_eV": 4.91}, {"dissociative attachment": "e⁻ + CuClBr → CuCl + Br⁻", "eV": {"ωB97M-V": -1.24, "PBE0-D3(BJ)": -0.93, "r²SCAN-D4": -0.54, "B2GP-PLYP-D3(BJ)": -1.88, "CCSD(T)": -1.26}, "agreement": "They agree on its sign, and span 1.34 eV (108% of ωB97M-V's).", "of_which_eV": {"zero-point": -0.03, "spin–orbit": 0.1}, "dissociation_energy_of_CuClBr⁻_into_these_in_ωB97M-V_eV": 2.96}, {"ion pair": "e⁻ + CuClBr → CuCl⁺ + Br⁻ + e⁻", "eV": {"ωB97M-V": 8.8, "PBE0-D3(BJ)": 9.01, "r²SCAN-D4": 9.29, "B2GP-PLYP-D3(BJ)": 8.24, "CCSD(T)": 8.88}, "agreement": "They agree on its sign, and span 1.05 eV (12% of ωB97M-V's).", "of_which_eV": {"zero-point": -0.03, "spin–orbit": 0.05}}]}], "notes": ["In ωB97M-V the lowest dissociative ionisation here is e⁻ + CuClBr → CuBr⁺ + Cl + 2 e⁻, at 12.00 eV. It's the lowest in the other methods too.", "In ωB97M-V the lowest dissociative attachment here is e⁻ + CuClBr → CuCl + Br⁻, at -1.24 eV. It's the lowest in the other methods too."]}, "structures": [{"species": "CuClBr", "spin": "doublet", "⟨S²⟩_in_ωB97M-V": 0.76, "starts_relaxed": {"by the learned potential": 8, "by DFT": 5}, "in_ωB97X-D3(BJ)": {"parts": [{"part": "Cu", "count": 1, "Hirshfeld_charge_e": 0.5, "Hirshfeld_spin": 0.52}, {"part": "Cl", "count": 1, "distances_Å": {"Cu–Cl": 2.062}, "Hirshfeld_charge_e": -0.29, "Hirshfeld_spin": 0.2}, {"part": "Br", "count": 1, "distances_Å": {"Cu–Br": 2.184}, "Hirshfeld_charge_e": -0.21, "Hirshfeld_spin": 0.28}], "angles_degrees": {"Br–Cu–Cl": [179]}, "zero_point_energy_eV": 0.05, "harmonic_wavenumbers_cm⁻¹": "22 40 276 471", "atoms_Å": "Cu 0.000 0.000 0.000; Cl -0.955 1.137 1.431; Br 1.006 -1.248 -1.484"}}, {"species": "CuClBr⁺", "spin": "singlet", "spins_relaxed": ["singlet", "triplet"], "starts_relaxed": {"by the learned potential": 54, "by DFT": 14}, "in_ωB97X-D3(BJ)": {"parts": [{"part": "Cu", "count": 1, "Hirshfeld_charge_e": 0.67}, {"part": "Cl", "count": 1, "distances_Å": {"Cu–Cl": 2.236}, "Hirshfeld_charge_e": 0.11}, {"part": "Br", "count": 1, "distances_Å": {"Cu–Br": 3.235}, "Hirshfeld_charge_e": 0.22}], "angles_degrees": {"Br–Cu–Cl": [42]}, "zero_point_energy_eV": 0.046, "harmonic_wavenumbers_cm⁻¹": "33 266 443", "atoms_Å": "Cu 0.000 0.000 0.000; Cl -0.108 -2.233 -0.058; Br -1.214 -2.314 -1.907"}}, {"species": "CuClBr⁻", "spin": "singlet", "starts_relaxed": {"by the learned potential": 22, "by DFT": 7}, "in_ωB97X-D3(BJ)": {"parts": [{"part": "Cu", "count": 1, "Hirshfeld_charge_e": 0.1}, {"part": "Cl", "count": 1, "distances_Å": {"Cu–Cl": 2.149}, "Hirshfeld_charge_e": -0.55}, {"part": "Br", "count": 1, "distances_Å": {"Cu–Br": 2.276}, "Hirshfeld_charge_e": -0.55}], "angles_degrees": {"Br–Cu–Cl": [180]}, "zero_point_energy_eV": 0.048, "harmonic_wavenumbers_cm⁻¹": "95 96 220 367", "atoms_Å": "Cu 0.000 0.000 0.000; Cl -1.047 1.192 1.449; Br 1.110 -1.263 -1.534"}}], "notes_on_the_results": {"doubts": ["The double hybrid lies 0.83 eV outside the other functionals' range for e⁻ + CuClBr → CuBr + Cl⁺ + 2 e⁻ (and over 0.6 eV for the anion's vertical detachment energy, the adiabatic electron affinity, the vertical electron affinity and 8 more thresholds). Either side may be wrong, as where one determinant describes a species badly.", "In r²SCAN-D4 the adiabatic ionisation energy is above the vertical one, by up to 0.59 eV in electronic energy, which a method's own lowest structures and states couldn't give. These are single points on ωB97X-D3(BJ)'s, so at least one of the two values is poor there."]}, "run_times": ["search over shapes, conformers and spins, with the learned potential OrbMol-v2 (3 atoms): 9 s on 4 vCPUs (AMD EPYC).", "ωB97X-D3(BJ) relaxations of a neutral species, with its vibrations, and its single points in four functionals and with spin–orbit coupling, and its ions at that structure, its Hartree–Fock orbitals and its dipole in small fields, in PySCF, 5 runs (1 to 3 atoms): 18 to 584 s each on 4 vCPUs (AMD EPYC).", "CCSD(T) in a quadruple-zeta basis, in PySCF, 6 runs (3 atoms): 95 to 475 s each on 16 vCPUs (AMD EPYC, Intel Xeon).", "search over the ions' shapes, conformers and spins, with the learned potential OrbMol-v2 (3 atoms): 20 s on 4 vCPUs (AMD EPYC).", "ωB97X-D3(BJ) relaxations of a cation, with its vibrations, and its single points in four functionals and with spin–orbit coupling, in PySCF, 5 runs (1 to 3 atoms): 14 to 423 s each on 4 vCPUs (AMD EPYC, Intel Xeon).", "ωB97X-D3(BJ) relaxations of an anion, with its vibrations, and its single points in four functionals and with spin–orbit coupling, in PySCF, 5 runs (1 to 3 atoms): 13 to 255 s each on 4 vCPUs (AMD EPYC, Intel Xeon).", "CCSD(T) in a quadruple-zeta basis, in PySCF, 6 runs (2 atoms): 75 to 195 s each on 8 vCPUs (AMD EPYC).", "CCSD(T) in a quadruple-zeta basis, in PySCF, 6 runs (1 atoms): 6 to 16 s each on 4 vCPUs (AMD EPYC)."]}